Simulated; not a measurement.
{"formula": "PbLa2F8", "space_group": "C2/m", "property": "electric field gradients and quadrupole couplings", "method": {"name": "r²SCAN", "program": "dft", "known_error": "In our tests on 74 crystals, 83 quadrupole couplings of various elements lay typically 10% from the measured ones, and within 25% four times in five, though small ones can be far off."}, "notes": ["The gradients are for atoms at rest. Vzz is the tensor's principal value of largest size. A coupling is the size of eQVzz/h, for the isotope's tabulated quadrupole moment Q (Stone, IAEA, INDC(NDS)-0833, 2021). A site's number counts its element's sites in the structure's order.", "Spin–orbit coupling is left out, which can move the gradients at and beside Pb. In our tests it moved some heavy elements' by next to nothing, and Bi's in Bi₂Se₃ by over half.", "We haven't compared a gradient at Pb with measurement, so the known error doesn't cover it.", "The remaining notes are on the crystal's structure and ground state.", "Without spin–orbit coupling, the gap in r²SCAN of a halide of Tl or Pb is typically about 10% too narrow.", "With spin–orbit coupling a gap in r²SCAN is usually too narrow, so it needn't be nearer the real one than the gap without."], "structure": {"cell": {"a": 14.453, "b": 4.025, "c": 5.911, "beta": 112.4}, "sites": [["Pb", "2a", 0, 0, 0], ["La", "4i", 0.3281, 0, 0.3262], ["F", "4i", 0.0995, 0, 0.4555], ["F", "4i", 0.176, 0, 0.9542], ["F", "4i", 0.2927, 0, 0.688], ["F", "4i", 0.4735, 0, 0.229]], "relaxed_in": "r²SCAN", "starting_structure": "a calculated one from the Materials Project"}, "values": {"sites": {"Pb": {"Vzz_1e21_V_per_m2": 13.3, "asymmetry": 0.48}, "La": {"Vzz_1e21_V_per_m2": 5.89, "asymmetry": 0.47, "Vzz_axis": "at 50° to its shortest bond (to F)", "isotope": "139La", "quadrupole_coupling_size_MHz": 29.4, "highest_NQR_line_MHz": 6.14}, "F1": {"Vzz_1e21_V_per_m2": -3.18, "asymmetry": 0.28}, "F2": {"Vzz_1e21_V_per_m2": 0.75, "asymmetry": 0.53}, "F3": {"Vzz_1e21_V_per_m2": -1.84, "asymmetry": 0.0}, "F4": {"Vzz_1e21_V_per_m2": 1.86, "asymmetry": 0.64}}}, "ground_state": {"method": "r²SCAN", "program": "dft", "energy_above_hull_meV_per_atom": 22, "magnetic_order": "none"}, "notes_on_the_results": {"notes": ["The remaining notes are on the crystal's structure and ground state.", "The crystal's relaxation began in space group P1 with 11 atoms in the primitive cell, and ended within 0.03 Å of the higher symmetry of space group C2/m."]}, "run_times": {"this_property": ["r²SCAN single point with electric field gradients (11 atoms, 243 k-points): 31 s on 4 vCPUs (Intel Xeon)."]}}